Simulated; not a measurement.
{"formula": "RbLiCd3O4", "space_group": "Cm", "property": "relaxed structure and formation energy", "method": {"name": "r²SCAN", "program": "dft", "known_error": "On oxides and halides in our tests, it missed measured formation enthalpies by 0.07 eV per atom and volumes by 1% on average. Its competing phases and elements may have used any of our builds. Put on one zero, their energies agreed within 0.13 meV per atom in nine of ten, but about one magnetic run in fifty ended in another state."}, "notes": ["A learned potential took the relaxation's first steps, and DFT finished it. No distortion of lower symmetry was looked for, except any that an order of spins or orbitals brings, so the crystal may be unstable against one.", "The hull is built from a list of measured and predicted phases of these elements, in the same method. Most of those were relaxed by a learned potential and then loosely by DFT, which in a few left the potential's cell as it was.", "A label such as Cd1 counts that element's sites, in the structure's order.", "The formation energy is relative to bcc Rb, bcc Li, hcp Cd and O₂ molecules.", "Our list of phases has no other structure of this formula, so none was compared.", "The gap of an oxide of Zn, Cd, In or tetravalent Sn in r²SCAN is often half the real one."], "values": {"formation_energy_eV_per_atom": -1.375, "energy_above_hull_meV_per_atom": 3, "cohesive_energy_eV_per_atom": 3.25, "band_gap_eV": 1.21, "gap_is_direct": true, "least_direct_gap_eV": 1.21, "density_g_per_cm3": 5.88, "volume_Å3_per_atom": 15.48, "magnetic_order": "none", "dimensions_of_bonding": 3, "is_polar": true, "nearest_neighbours_Å": {"Li–O": 1.95, "Cd–O": 2.14, "Rb–O": 2.9}, "neighbours": {"Rb": "6 O (2 at 2.90, 2 at 2.93 and 2 at 2.94 Å) [distorted RbO₆ trigonal prism; 1 more O at 3.46 Å]", "Li": "4 O (1 at 1.95, 2 at 2.01 and 1 at 2.10 Å) [LiO₄ tetrahedron, angles 101 to 133°]", "Cd1 and Cd3": "4 O at 2.14 to 2.25 Å [CdO₄, with angles of 91 to 130°]", "Cd2": "5 O at 2.18 to 2.56 Å [distorted CdO₅ trigonal bipyramid]", "O1 and O2": "1 Li at 1.95 to 2.10 Å, 3 Cd at 2.18 to 2.23 Å and 2 Rb at 2.90 to 2.94 Å", "O3": "2 Li at 2.01 Å and 3 Cd (1 at 2.14, 1 at 2.24 and 1 at 2.46 Å)", "O4": "4 Cd (1 at 2.15, 2 at 2.25 and 1 at 2.56 Å) and 2 Rb at 2.93 Å"}, "shortest_distances_of_other_pairs_Å": {"Li–Cd": 2.84, "Rb–Li": 3.23, "Cd–Cd": 3.34, "Rb–Cd": 3.4, "Rb–Rb": 3.69, "Li–Li": 3.69}, "lowest_mixture_of_other_formulas": [{"formula": "Rb2Cd2O3", "space_group": "P2_1/c", "share_of_atoms": 0.389, "formation_energy_eV_per_atom": -1.256, "structure_is_from": "the Materials Project"}, {"formula": "CdO", "space_group": "Fm-3m", "share_of_atoms": 0.333, "formation_energy_eV_per_atom": -1.257, "structure_is_from": "the Materials Project"}, {"formula": "Li2CdO2", "space_group": "P-3m1", "share_of_atoms": 0.278, "formation_energy_eV_per_atom": -1.693, "structure_is_from": "OQMD"}], "energy_above_that_mixture_meV_per_atom": 3}, "structure": {"cell": {"a": 11.984, "b": 3.688, "c": 8.638, "beta": 133.1}, "sites": [["Rb", "2a", 0, 0, 0], ["Li", "2a", 0.2121, 0, 0.6293], ["Cd", "2a", 0.3856, 0, 0.2429], ["Cd", "2a", 0.6383, 0, 0.8055], ["Cd", "2a", 0.7942, 0, 0.4714], ["O", "2a", 0.2726, 0, 0.9043], ["O", "2a", 0.4016, 0, 0.6608], ["O", "2a", 0.6278, 0, 0.5107], ["O", "2a", 0.7551, 0, 0.1882]], "relaxed_in": "r²SCAN", "before_relaxation": {"source": "a calculated one, made by putting other elements into a structure from the Materials Project or the Crystallography Open Database and relaxing it with the learned potential PET-OMat", "space_group": "Cm", "cell": {"a": 12.193, "b": 3.73, "c": 8.82, "beta": 133.14}, "sites": [["Rb", "2a", 0, 0, 0], ["Li", "2a", 0.2089, 0, 0.6253], ["Cd", "2a", 0.3833, 0, 0.239], ["Cd", "2a", 0.6346, 0, 0.7972], ["Cd", "2a", 0.7944, 0, 0.4729], ["O", "2a", 0.2707, 0, 0.9013], ["O", "2a", 0.4016, 0, 0.6642], ["O", "2a", 0.625, 0, 0.5067], ["O", "2a", 0.7544, 0, 0.1914]]}}, "notes_on_the_results": {"notes": ["Through its 4 O, Li shares edges with 4 Cd, and corners with 2 Li (Li–O–Li 133°) and 4 Cd. Through its 4 O, Cd1 shares edges with 2 Cd, and corners with 3 Li and 6 Cd (Cd–O–Cd 100 to 122°). Through its 5 O, Cd2 shares edges with 2 Li and 2 Cd, and corners with 1 Li and 7 Cd (Cd–O–Cd 101 to 166°). Through its 4 O, Cd3 shares edges with 2 Li, and corners with 9 Cd (Cd–O–Cd 100 to 166°). That count leaves out Rb.", "No moments survive from a start with parallel spins.", "The band gap is direct, at Γ."]}, "run_times": {"relaxation_and_ground_state": ["The learned potential PET-MAD, first guess at the structure, which DFT may not use (9 atoms): 12 s on 4 vCPUs (AMD EPYC).", "r²SCAN single point, 2 runs (9 atoms): 12 s (72 k-points, spin-polarised) and 39 s (300 k-points) on 4 vCPUs (Intel Xeon).", "r²SCAN relaxation (9 atoms, 72 k-points, 5 steps): 23 s on 4 vCPUs (Intel Xeon).", "r²SCAN single point with band energies, 2 runs (9 atoms, 72 k-points): 13 s (bands at 5 k-points) and 26 s (bands at 138 k-points) on 4 vCPUs (Intel Xeon).", "Together these used 8.3 vCPU-minutes."]}}